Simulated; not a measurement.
{"formula": "Co3NiGa4", "space_group": "P4/mmm", "property": "altermagnetism and spin splitting", "method": {"name": "r²SCAN", "program": "dft", "known_error": "Its classing of a given order agreed with a second analysis for all 137 antiferromagnets in our tests, so it is as sure as the calculated order and structure."}, "notes": ["The remaining notes are on the crystal's structure and ground state.", "r²SCAN puts the magnetic metals Cr, Fe and Co too low in energy beside many of their compounds, so one that has been made can seem unstable, most of all where that element is among its competing phases.", "r²SCAN can give a metal moments that are too large, or that the real one lacks, and can choose the wrong order."], "caution": "The crystal's structure or ground state is in some doubt; see the notes after the results.", "structure": {"cell": {"a": 2.868, "c": 11.445}, "sites": [["Co", "1a", 0, 0, 0], ["Co", "2g", 0, 0, 0.2513], ["Ni", "1b", 0, 0, 0.5], ["Ga", "2h", 0.5, 0.5, 0.1245], ["Ga", "2h", 0.5, 0.5, 0.3735]], "relaxed_in": "r²SCAN", "starting_structure": "a calculated one from the Alexandria database"}, "values": {"is_altermagnet": false, "largest_spin_moment_within_a_sphere_μB": 0.89}, "ground_state": {"method": "r²SCAN", "program": "dft", "energy_above_hull_meV_per_atom": 19, "magnetic_order": "antiferromagnetic"}, "notes_on_the_results": {"notes": ["In the calculated order, spins are opposed in half of the Co1–Co1 pairs at 2.87 Å and in half of the Co2–Co2 pairs at 2.87 Å. An element's sites are numbered as they come in the structure. The real crystal's pattern can be another.", "It isn't an altermagnet, since a translation takes one spin's atoms to the other's, which makes the two spins' bands the same at every k-point. None of the orders that were searched is one.", "The remaining notes are on the crystal's structure and ground state.", "In its magnetic order, a distortion strains the crystal by up to 1.8%, which is averaged out in the structure that is given."]}}